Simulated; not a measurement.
{"series": "recombinative desorption, as the cover of the other sites changes (reaction: H* + H* → H₂(g); crystal: Ge; face: (001)-2×1; a guest atom: with one Sn atom as the first atom's partner in its dimer; at neighbouring atoms of two dimers in one row (Ge–H and Ge–H))", "what_changes": "the cover of the other sites", "about": "These values are gathered from the members' own records, and the series may have further members that aren't given here. A pair of members is compared in the methods that have both. The methods disagree on it if two put it in opposite orders, each by more than any stated margin, and it's otherwise too close to tell if one is within that margin. Signs are counted likewise. A percentage is null where the mean size is within the margin. Agreement between methods doesn't show that they're right.", "quantities": [{"quantity": "the barrier from the lowest earlier minimum on the surface to the saddle, in eV", "methods_and_checks": ["Plane-wave PAW DFT on slabs in the DFT code, with no zero-point terms. A learned potential proposed the structures, r²SCAN+rVV10 converged them, and any other method is a single point on those. This sort of step missed our check against measurements. Against 6 measured barriers to the desorption of H₂ from Si, Ge and diamond, and of HCl and HBr from Ge, with zero-point terms added and the lowest of our mechanisms for each, r²SCAN+rVV10 was off by 0.33 eV on average (15% of their mean size), and too high in 4. On the same structures the error was 0.34 eV (15%) in HSE06-D3(BJ), 0.43 eV (19%) in rev-vdW-DF2, 0.49 eV (21%) in RPBE. Of 8 differences over 0.3 eV between those cases, r²SCAN+rVV10 had the right sign in 8, and was off by 0.63 eV (39%) on average. Most of the references rest on desorption peaks with an assumed prefactor, and are uncertain by about 15%. The largest misses, on diamond, are each for one mechanism. RPBE has no dispersion term, so can put a state that dispersion binds, as it does a large adsorbed molecule, far too high. The methods' agreement is therefore also counted without it."], "members": [{"member": "H", "r²SCAN+rVV10": 1.67, "HSE06-D3(BJ)": 1.75, "rev-vdW-DF2": 1.36, "RPBE": 1.42}, {"member": "none", "r²SCAN+rVV10": 1.57, "HSE06-D3(BJ)": 1.65, "rev-vdW-DF2": 1.29, "RPBE": 1.34}], "agreement": {"margin": 0.03, "all methods but RPBE": {"on_each_member's_sign": {"agree": 2, "disagree": 0}, "on_each_pair's_order": {"agree": 1, "disagree": 0}}, "all methods": {"on_each_member's_sign": {"agree": 2, "disagree": 0}, "on_each_pair's_order": {"agree": 1, "disagree": 0}}, "HSE06-D3(BJ) against r²SCAN+rVV10": {"on_each_member's_sign": {"agree": 2, "disagree": 0}, "on_each_pair's_order": {"agree": 1, "disagree": 0}, "mean_difference": 0.08, "mean_absolute_difference_as_percent_of_the_mean_size": 4.9, "mean_absolute_difference_in_changes_between_members_as_percent_of_their_mean_size": 0.0}, "rev-vdW-DF2 against r²SCAN+rVV10": {"on_each_member's_sign": {"agree": 2, "disagree": 0}, "on_each_pair's_order": {"agree": 1, "disagree": 0}, "mean_difference": -0.295, "mean_absolute_difference_as_percent_of_the_mean_size": 18.2, "mean_absolute_difference_in_changes_between_members_as_percent_of_their_mean_size": 30.0}, "RPBE against r²SCAN+rVV10": {"on_each_member's_sign": {"agree": 2, "disagree": 0}, "on_each_pair's_order": {"agree": 1, "disagree": 0}, "mean_difference": -0.24, "mean_absolute_difference_as_percent_of_the_mean_size": 14.8, "mean_absolute_difference_in_changes_between_members_as_percent_of_their_mean_size": 20.0}}}, {"quantity": "the largest rise on the whole way from the reactants to the products, any desorption included, in eV", "methods_and_checks": ["Plane-wave PAW DFT on slabs in the DFT code, with no zero-point terms. A learned potential proposed the structures, r²SCAN+rVV10 converged them, and any other method is a single point on those. This sort of step missed our check against measurements. Against 6 measured barriers to the desorption of H₂ from Si, Ge and diamond, and of HCl and HBr from Ge, with zero-point terms added and the lowest of our mechanisms for each, r²SCAN+rVV10 was off by 0.33 eV on average (15% of their mean size), and too high in 4. On the same structures the error was 0.34 eV (15%) in HSE06-D3(BJ), 0.43 eV (19%) in rev-vdW-DF2, 0.49 eV (21%) in RPBE. Of 8 differences over 0.3 eV between those cases, r²SCAN+rVV10 had the right sign in 8, and was off by 0.63 eV (39%) on average. Most of the references rest on desorption peaks with an assumed prefactor, and are uncertain by about 15%. The largest misses, on diamond, are each for one mechanism. RPBE has no dispersion term, so can put a state that dispersion binds, as it does a large adsorbed molecule, far too high. The methods' agreement is therefore also counted without it."], "members": [{"member": "H", "r²SCAN+rVV10": 1.67, "HSE06-D3(BJ)": 1.75, "rev-vdW-DF2": 1.36, "RPBE": 1.42}, {"member": "none", "r²SCAN+rVV10": 1.57, "HSE06-D3(BJ)": 1.65, "rev-vdW-DF2": 1.29, "RPBE": 1.34}], "agreement": {"margin": 0.03, "all methods but RPBE": {"on_each_member's_sign": {"agree": 2, "disagree": 0}, "on_each_pair's_order": {"agree": 1, "disagree": 0}}, "all methods": {"on_each_member's_sign": {"agree": 2, "disagree": 0}, "on_each_pair's_order": {"agree": 1, "disagree": 0}}, "HSE06-D3(BJ) against r²SCAN+rVV10": {"on_each_member's_sign": {"agree": 2, "disagree": 0}, "on_each_pair's_order": {"agree": 1, "disagree": 0}, "mean_difference": 0.08, "mean_absolute_difference_as_percent_of_the_mean_size": 4.9, "mean_absolute_difference_in_changes_between_members_as_percent_of_their_mean_size": 0.0}, "rev-vdW-DF2 against r²SCAN+rVV10": {"on_each_member's_sign": {"agree": 2, "disagree": 0}, "on_each_pair's_order": {"agree": 1, "disagree": 0}, "mean_difference": -0.295, "mean_absolute_difference_as_percent_of_the_mean_size": 18.2, "mean_absolute_difference_in_changes_between_members_as_percent_of_their_mean_size": 30.0}, "RPBE against r²SCAN+rVV10": {"on_each_member's_sign": {"agree": 2, "disagree": 0}, "on_each_pair's_order": {"agree": 1, "disagree": 0}, "mean_difference": -0.24, "mean_absolute_difference_as_percent_of_the_mean_size": 14.8, "mean_absolute_difference_in_changes_between_members_as_percent_of_their_mean_size": 20.0}}}, {"quantity": "the reaction energy, in eV", "methods_and_checks": ["Plane-wave PAW DFT on slabs in the DFT code, with no zero-point terms. A learned potential proposed the structures, r²SCAN+rVV10 converged them, and any other method is a single point on those. This sort of step missed our check against measurements. Against 6 measured barriers to the desorption of H₂ from Si, Ge and diamond, and of HCl and HBr from Ge, with zero-point terms added and the lowest of our mechanisms for each, r²SCAN+rVV10 was off by 0.33 eV on average (15% of their mean size), and too high in 4. On the same structures the error was 0.34 eV (15%) in HSE06-D3(BJ), 0.43 eV (19%) in rev-vdW-DF2, 0.49 eV (21%) in RPBE. Of 8 differences over 0.3 eV between those cases, r²SCAN+rVV10 had the right sign in 8, and was off by 0.63 eV (39%) on average. Most of the references rest on desorption peaks with an assumed prefactor, and are uncertain by about 15%. The largest misses, on diamond, are each for one mechanism. RPBE has no dispersion term, so can put a state that dispersion binds, as it does a large adsorbed molecule, far too high. The methods' agreement is therefore also counted without it."], "members": [{"member": "H", "r²SCAN+rVV10": 1.59, "HSE06-D3(BJ)": 1.61, "rev-vdW-DF2": 1.12, "RPBE": 1.01}, {"member": "none", "r²SCAN+rVV10": 1.06, "HSE06-D3(BJ)": 1.0, "rev-vdW-DF2": 0.66, "RPBE": 0.51}], "agreement": {"margin": 0.03, "all methods but RPBE": {"on_each_member's_sign": {"agree": 2, "disagree": 0}, "on_each_pair's_order": {"agree": 1, "disagree": 0}}, "all methods": {"on_each_member's_sign": {"agree": 2, "disagree": 0}, "on_each_pair's_order": {"agree": 1, "disagree": 0}}, "HSE06-D3(BJ) against r²SCAN+rVV10": {"on_each_member's_sign": {"agree": 2, "disagree": 0}, "on_each_pair's_order": {"agree": 1, "disagree": 0}, "mean_difference": -0.02, "mean_absolute_difference_as_percent_of_the_mean_size": 3.0, "mean_absolute_difference_in_changes_between_members_as_percent_of_their_mean_size": 15.1}, "rev-vdW-DF2 against r²SCAN+rVV10": {"on_each_member's_sign": {"agree": 2, "disagree": 0}, "on_each_pair's_order": {"agree": 1, "disagree": 0}, "mean_difference": -0.435, "mean_absolute_difference_as_percent_of_the_mean_size": 32.8, "mean_absolute_difference_in_changes_between_members_as_percent_of_their_mean_size": 13.2}, "RPBE against r²SCAN+rVV10": {"on_each_member's_sign": {"agree": 2, "disagree": 0}, "on_each_pair's_order": {"agree": 1, "disagree": 0}, "mean_difference": -0.565, "mean_absolute_difference_as_percent_of_the_mean_size": 42.6, "mean_absolute_difference_in_changes_between_members_as_percent_of_their_mean_size": 5.7}}}]}